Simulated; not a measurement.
{"formula": "Ra2YRuO6", "space_group": "Fm-3m", "property": "band gap", "method": {"name": "HSE06, without phonons or spin–orbit coupling", "program": "dft", "known_error": "In our one test on a magnet of a 4d or 5d metal HSE06's gap was about 2 eV wider than the measured one, and in 44 magnetic insulators of 3d metals it missed by 0.7 eV on average."}, "notes": ["Whether the gap is direct is judged in the zone of the magnetic cell, which is twice as large as the crystal's primitive cell and folds its bands.", "Spin–orbit coupling, which is left out, may change this gap.", "The remaining notes are on the crystal's structure and ground state.", "Nearly all the compounds of Ra from which the hull is built are copies of like elements' compounds, so a missing competing phase is likelier than usual.", "The magnetic orders were compared without spin–orbit coupling, which is strong on Ru, and can change which is lowest.", "r²SCAN can choose the wrong magnetic order, or give one to a crystal that really has none."], "values": {"band_gap_eV": 2.24, "gap_type": "indirect", "least_direct_gap_eV": 2.32, "band_gap_with_spin_orbit_eV": null}, "structure": {"cell": {"a": 8.439}, "sites": [["Ra", "8c", 0.25, 0.25, 0.25], ["Y", "4a", 0, 0, 0], ["Ru", "4b", 0.5, 0.5, 0.5], ["O", "24e", 0.2664, 0, 0]], "relaxed_in": "r²SCAN", "starting_structure": "a guess, made by putting other elements into another crystal's structure, with its cell estimated from like compounds, by learned potentials and a fit to DFT's volumes"}, "ground_state": {"method": "r²SCAN", "program": "dft", "energy_above_hull_meV_per_atom": 0, "band_gap_eV": 0.98, "band_gap_with_spin_orbit_eV": 0.99, "magnetic_order": "antiferromagnetic"}, "notes_on_the_results": {"notes": ["HSE06 with spin–orbit coupling isn't set up here for magnets. The change that the coupling makes in r²SCAN would leave a gap of 2.24 eV, but what it does to this partly filled shell there needn't hold in HSE06."]}, "run_times": {"this_property": ["HSE06 single point with band energies (20 atoms, 18 k-points, bands at 7 k-points, spin-polarised): 44 s on 32 vCPUs (Intel Xeon)."]}}